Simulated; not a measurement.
{"formula": "RuH2Cl6", "space_group": "C2/c", "property": "orbital make-up of the electronic states", "method": {"name": "r²SCAN+rVV10, with Löwdin's projections of the states", "program": "our DFT code", "known_error": "In our tests on 61 crystals, our DFT code and VASP agreed within 0.05 eV on a centre and 1 point on a share nine times in ten, but another choice of orbitals often changes a share by 10 to 60% of itself, and typically moves a centre by 0.1 eV, or by 0.3 for an early metal's d and 0.7 for a metal's p."}, "notes": ["Our DFT code projects the states on free atoms' orbitals, made orthogonal by Löwdin's method, and our own script averages over energy, so counts and shares are approximate.", "A shell's centre is the mean energy of the middle 80% of its filled states, over all its element's atoms, and its marks are the means around their 10% and 90% points. Its count includes its share of the bonds, so a formally empty shell has one too.", "Energies are from the valence-band top, and states are counted down to −12 eV, or −17 for Cl 3p. A shell may have gaps between its marks, so its centre is a mean and needn't be a level. Weight in a distant band can pull a mark far out, and the centre too.", "The shares of the highest filled and the lowest empty state are means over any states that are degenerate with them. Those within 0.3 eV can differ, since a flatter band nearby can outweigh that state.", "The rest of the states lies in shells that aren't named, such as most elements' outer s, or in no orbital, as between the atoms. Most metals' empty p shells aren't projected on, so their neighbours' counts and shares take in part of that weight.", "The remaining notes are on the crystal's structure and ground state.", "Without a U, the gap in r²SCAN+rVV10 of a compound with moments on an open d shell can be several times too narrow.", "r²SCAN+rVV10 can choose the wrong magnetic order, or give one to a crystal that really has none."], "caution": "The crystal's structure or ground state is in some doubt; see the notes after the results.", "structure": {"cell": {"a": 12.246, "b": 10.757, "c": 5.931, "beta": 96.89}, "sites": [["Ru", "4e", 0, 0.0893, 0.25], ["H", "8f", 0.125, 0.4764, 0.7914], ["Cl", "8f", 0.1064, 0.077, 0.6086], ["Cl", "8f", 0.1163, 0.2287, 0.1303], ["Cl", "8f", 0.1293, 0.4084, 0.6114]], "relaxed_in": "r²SCAN+rVV10", "starting_structure": "a calculated one from the Alexandria database"}, "values": {"filled_shells": {"Ru 4d": {"electrons_per_atom": 6.3, "centre_eV": -3.38, "lower_mark_eV": -5.6, "upper_mark_eV": -0.4}, "H 1s": {"electrons_per_atom": 0.4, "centre_eV": -5.89, "lower_mark_eV": -6.4, "upper_mark_eV": -4.9}, "Cl 3p": {"electrons_per_atom": 5.3, "centre_eV": -2.97, "lower_mark_eV": -5.6, "upper_mark_eV": -1.3}}, "shares_within_0.3_eV_of_the_valence_band_top_percent": {"Ru 4d": 57, "Cl 3p": 41, "the rest": 1}, "shares_within_0.3_eV_of_the_conduction_band_bottom_percent": {"Ru 4d": 63, "Cl 3p": 36, "the rest": 1}, "shares_of_the_highest_filled_state_percent": {"Ru 4d": 51, "Cl 3p": 48, "the rest": 1}, "shares_of_the_lowest_empty_state_percent": {"Ru 4d": 61, "Cl 3p": 37, "the rest": 1}, "other_spins_edge_below_the_valence_band_top_eV": 0.39, "other_spins_edge_above_the_conduction_band_bottom_eV": 1.39, "top_and_bottom_have_opposite_spins": false}, "ground_state": {"method": "r²SCAN+rVV10", "program": "our DFT code", "energy_above_hull_meV_per_atom": 32, "magnetic_order": "ferromagnetic", "kind_of_order_is_decided_in_this_method": false}, "notes_on_the_results": {"notes": ["The remaining notes are on the crystal's structure and ground state.", "The magnetic order is undecided, since the lowest states are too close to rank with confidence.", "A distortion to a lower symmetry strains the crystal by up to 2.9% and shifts atoms by up to 0.08 Å, which is averaged out in the structure that is given.", "The ground state leaves out spin–orbit coupling, which is strong on Ru, and can change or remove the moments, and with them the order and any gap."]}, "run_times": {"this_property": ["Our DFT code, r²SCAN+rVV10 single point with density of states (36 atoms, 60 k-points, 280-point k-mesh for the density of states, spin-polarised): 23 min on 16 vCPUs (Intel Xeon)."]}}